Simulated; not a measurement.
{"formula": "MnFeTe2", "space_group": "P-4m2", "property": "relaxed structure and formation energy", "method": {"name": "r²SCAN+rVV10", "program": "dft", "known_error": "On layered crystals in our tests, it missed measured formation enthalpies by 0.08 eV per atom and volumes by 1.9% on average. Its competing phases and elements may have used any of our builds. Put on one zero, their energies agreed within 0.13 meV per atom in nine of ten, but about one magnetic run in fifty ended in another state."}, "notes": ["A learned potential took the relaxation's first steps, and DFT finished it. No distortion of lower symmetry was looked for, except any that an order of spins or orbitals brings, so the crystal may be unstable against one.", "The values with spin–orbit coupling rest on a further run, with no atom moved and the spins started along c. All the others leave it out.", "The hull is built from a list of measured and predicted phases of these elements, in the same method. Most of those were relaxed by a learned potential and then loosely by DFT, which in a few left the potential's cell as it was.", "In our tests the cohesive energies of 22 transition metals missed by 0.4 eV per atom on average, and a compound carries its elements' errors in proportion.", "Our list of phases has no other structure of this formula, so none was compared.", "Its gap is called direct or indirect in the zone of the magnetic cell, which is twice as large as the crystal's primitive cell and folds its bands.", "r²SCAN's large moments can open a gap in a chalcogenide or pnictide of Fe, Co or Ni that is really a metal, as FeSe is, though a real gap may also be over twice as wide.", "r²SCAN+rVV10 can choose the wrong magnetic order, or give one to a crystal that really has none."], "caution": "Some of these results are doubtful; see the notes after them.", "structure": {"cell": {"a": 4.12, "c": 6.298}, "sites": [["Mn", "1a", 0, 0, 0], ["Fe", "1b", 0.5, 0.5, 0], ["Te", "2g", 0, 0.5, 0.2716]], "relaxed_in": "r²SCAN+rVV10", "before_relaxation": {"source": "a calculated one from the Alexandria database", "space_group": "P-4m2", "cell": {"a": 3.68, "c": 6.668}, "sites": [["Mn", "1a", 0, 0, 0], ["Fe", "1b", 0.5, 0.5, 0], ["Te", "2g", 0, 0.5, 0.272]]}}, "values": {"formation_energy_eV_per_atom": -0.264, "energy_above_hull_meV_per_atom": 71, "cohesive_energy_eV_per_atom": 3.61, "band_gap_eV": 0.64, "gap_is_direct": false, "least_direct_gap_eV": 0.74, "density_g_per_cm3": 5.68, "volume_Å3_per_atom": 26.73, "magnetic_order": "antiferromagnetic", "kind_of_order_is_decided_in_this_method": false, "net_moment_μB_per_formula_unit": 0.0, "formation_energy_with_spin_orbit_eV_per_atom": -0.256, "band_gap_with_spin_orbit_eV": 0.6, "dimensions_of_bonding": 2, "is_polar": false, "nearest_neighbours_Å": {"Fe–Te": 2.68, "Mn–Te": 2.68}, "neighbours": {"Mn": "4 Te at 2.68 Å and 4 Fe at 2.91 Å [MnTe₄ tetrahedron, angles 101 to 114°]", "Fe": "4 Te at 2.68 Å and 4 Mn at 2.91 Å [FeTe₄ tetrahedron, angles 101 to 114°]", "Te": "2 Mn at 2.68 Å and 2 Fe at 2.68 Å"}, "lowest_mixture_of_other_formulas": [{"formula": "FeTe", "space_group": "Cmme", "share_of_atoms": 0.5, "formation_energy_eV_per_atom": -0.103, "structure_is_from": "the Materials Project"}, {"formula": "MnTe", "space_group": "P4/nmm", "share_of_atoms": 0.5, "formation_energy_eV_per_atom": -0.568, "structure_is_from": "our own calculations"}], "energy_above_that_mixture_meV_per_atom": 71}, "notes_on_the_results": {"notes": ["Through its 4 Te, Mn shares edges with 4 Fe, and corners with 4 Mn (Mn–Te–Mn 101°). Through its 4 Te, Fe shares edges with 4 Mn, and corners with 4 Fe (Fe–Te–Fe 101°).", "The strongest bonds, judged by their lengths, form layers, and the shortest contact between those is Te–Te at 4.09 Å.", "The formation energy is relative to antiferromagnetic δ-Mn (lower in r²SCAN+rVV10 than its usual form), ferromagnetic bcc Fe and trigonal Te.", "The MnTe in the mixture lies 12 meV per atom below its usual form, which is in space group P6_3/mmc (COD 1537607).", "The magnetic order is undecided, since the states that were compared may fill their orbitals differently.", "In its magnetic order, a distortion strains the crystal by up to 2.7%, which is averaged out in the structure that is given."]}, "run_times": {"relaxation_and_ground_state": ["The learned potential PET-OMat, first guess at the structure, which DFT may not use (4 atoms): 8 s on 4 vCPUs (AMD EPYC).", "r²SCAN+rVV10 single point, 11 runs (spin-polarised): from 9 s (4 atoms, 100 k-points) to 25 s (8 atoms, 200 k-points, light settings) on 4 vCPUs (AMD EPYC), summing to 3.0 min.", "r²SCAN+rVV10 single point, 9 runs (spin-polarised, light settings): from 8 s (8 atoms, 256 k-points) to 15 s (16 atoms, 100 k-points) on 16 vCPUs (AMD EPYC), summing to 1.7 min.", "r²SCAN+rVV10 relaxation, 18 runs (spin-polarised): from 10 s (4 atoms, 512 k-points, 2 steps) to 37 s (4 atoms, 2,016 k-points, 6 steps) on 16 vCPUs (AMD EPYC), summing to 6.1 min.", "r²SCAN+rVV10 single point, 3 runs (spin-polarised): from 14 s (4 atoms, 96 k-points) to 33 s (8 atoms, 200 k-points, light settings) on 4 vCPUs (AMD EPYC), summing to 75 s.", "r²SCAN+rVV10 single point (16 atoms, 100 k-points, spin-polarised, light settings): 37 s on 16 vCPUs (AMD EPYC).", "r²SCAN+rVV10 single point with band energies, 3 runs (8 atoms, 256 k-points, spin-polarised): from 12 s (bands at 11 k-points) to 22 s (bands at 116 k-points) on 16 vCPUs (AMD EPYC), summing to 48 s.", "r²SCAN+rVV10 single point with band energies (8 atoms, 72 k-points, bands at 11 k-points, spin-polarised): 17 s on 4 vCPUs (AMD EPYC).", "r²SCAN+rVV10+SOC single point with band energies (8 atoms, 72 k-points, bands at 11 k-points): 15 s on 16 vCPUs (AMD EPYC).", "Together these used 2.8 vCPU-hours."]}}